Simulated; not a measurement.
{"property": "XPS core-level shifts at a defect", "host": "hafnon, HfSiO₄", "formula": "HfSiO4", "space_group": "I4_1/amd", "defect": "an interstitial H", "symbol": "H_i(-1)", "charge": -1, "series": ["Core-level shifts of the host's atoms around an interstitial guest in hafnon, HfSiO₄"], "method": "Every value is calculated by DFT, and not measured, in the plane-wave PAW program VASP 6.6.1. The cell has 180 sites, on a lattice from r²SCAN in our DFT code, with one mean-value k-point, a cutoff of 410 eV and the PAW files H, Hf_sv_GW, O and Si_GW. The start is the lowest state of this charge in an earlier search of many sites, shapes and spins, in r²SCAN and HSE06. Its relaxation is in the meta-GGA r²SCAN, as a closed shell. That state's bonds, charges and core levels are used to choose at most three atoms, within 5.5 Å of the defect. On that structure, r²SCAN, the screened hybrid HSE06 and the GGA PBEsol give each one's binding energy as the difference of two total energies (ΔSCF), without and with a whole core hole. Its electron leaves the cell, the valence electrons relax, and the atoms and the other core electrons are held. The hole has no spin, and there is no spin–orbit coupling. Such an energy holds a constant of the PAW file, so only its shift is given, from a reference in the same supercell. Our own code aligns each cell with the perfect one by its far atoms' core levels, and takes out the potential of a charged defect's images, as Kumagai and Oba's point charges (Phys. Rev. B 89, 195205) in the crystal's calculated static permittivity. Bader charges are from critic2, with the smooth valence density summed in the whole density's basins, so they can differ from all-electron ones. The warm-ups start from neutral atoms' density, which in a charged cell draws a harmless warning from VASP's mixer (BRMIX).", "definitions": "A positive shift is to a higher binding energy. It's that between two peaks of one sample, with one Fermi level, in the limit of few defects. A defect that moves the Fermi level also moves all the peaks together, which isn't counted. A charged defect's own potential is counted, with no screening by free carriers or by a nearby defect of the other sign. The initial-state part is from the Kohn–Sham core level in the ground state, and the screening part is the rest, which is negative where the electrons screen the hole better than at the reference. The final state is the one that an SCF with a closed shell reached, and there are no satellites, widths or intensities. Few atoms lie beside a dilute defect, so a shift doesn't show that its peak could be seen. A small v is a vacancy.", "lab_check": "This method missed its lab check, whose mark was a mean miss of 25%. On 36 shifts of a host's atom with one or two known bonds changed, r²SCAN's mean miss was 0.63 eV, or 56% of the measured shifts' mean size (59% in HSE06 and 52% in PBEsol). Of the 34 that were measured at 0.3 eV or more, it gave 33 the right sign and 1 almost no shift, but it gave the smaller shift of Si–H in silicon the wrong sign. All are lines of O, C, Si, Ge or As, so no metal's line was checked, and none was measured at a lone defect in a bulk crystal. They are of the same bond at a surface, at an interface or in a film, where its strain, screening and charge differ. Our shift was too large in 13 of the 14 where our defect was charged (mostly O–H), and too small in 15 of the 22 where it was neutral. On 6 shifts between two forms of a guest, mostly in heavily doped or implanted samples, r²SCAN's mean miss was 2.55 eV (89%), with every sign right. Most of that miss is from two shifts in SiO₂ between forms of opposite charge, which it made about 2.5 times too large.", "known_error": "In our tests in r²SCAN, a cell about twice as large moved 35 shifts at 16 charged defects by a mean 0.02 eV (1.5% of their mean size) and at most 0.08, and 12 shifts at 6 neutral ones by a mean 0.04 eV (6%) and at most 0.15, at a deep defect in silicon. A cutoff of 600 eV with harder PAW files for the light elements moved 20 shifts by a mean 0.01 eV (0.7%). Like atoms' core levels in the perfect cells differ by up to 0.04 eV, and mostly by under 0.01, so a shift of under 0.1 eV means little. Searching 61 defects again, with three times the random moves, found a lower state at 7 of their 183 stable charges (4%).", "notes": ["H has no core level.", "In our tests on a few gas molecules, the frozen core of this PAW file for Si made Si 2p shifts about 10% larger than all-electron ΔSCF's in PySCF with bonds to F or Cl, and about 20% with bonds to O.", "In our tests on a few gas molecules, this PAW file for Hf, with its frozen core, made Hf 4f shifts from the HfO₂ molecule's line about 0.3 eV (19%) larger than all-electron ΔSCF's in PySCF."], "lines": [{"line": "Si 2p", "atom": "Si2", "which": "the Si whose bonds the defect changes most, or one of several such, which is on or near a site of its own, 1.6 Å from the nearest part of the defect", "neighbours_in_r²SCAN": "1 H at 1.60 Å and 4 O at 1.66 to 1.72 Å", "Bader_charge_in_r²SCAN_e": 3.16, "against": "the line of Si in the perfect crystal", "shift_eV": {"r²SCAN": -0.67, "HSE06": -0.66, "PBEsol": -0.67}, "agreement_between_methods": "The three methods agree on the sign. They span 0.01 eV, or 2% of their mean size.", "parts_in_r²SCAN_eV": {"initial_state": -0.39, "screening": -0.28}, "alignment_and_images_included_in_r²SCAN_eV": -0.25, "reference_sites_in_r²SCAN": [{"neighbours": "4 O at 1.62 Å", "Bader_charge_e": 3.19}]}, {"line": "O 1s", "atom": "O12", "which": "of the O at and around the defect, the one with the largest initial-state shift, which is on or near a site of its own, 3.3 Å from the nearest part of the defect", "neighbours_in_r²SCAN": "1 Si at 1.72 Å and 2 Hf at 2.12 to 2.25 Å", "Bader_charge_in_r²SCAN_e": -1.45, "against": "the line of O in the perfect crystal", "shift_eV": {"r²SCAN": -0.95, "HSE06": -0.96, "PBEsol": -0.9}, "agreement_between_methods": "The three methods agree on the sign. They span 0.06 eV, or 6% of their mean size.", "parts_in_r²SCAN_eV": {"initial_state": -0.74, "screening": -0.21}, "alignment_and_images_included_in_r²SCAN_eV": -0.23, "reference_sites_in_r²SCAN": [{"neighbours": "1 Si at 1.62 Å and 2 Hf at 2.12 to 2.26 Å", "Bader_charge_e": -1.48}]}, {"line": "Hf 4f", "atom": "Hf17", "which": "of the Hf at and around the defect, the one with the largest initial-state shift, which is on or near a site of its own, 4.1 Å from the nearest part of the defect", "neighbours_in_r²SCAN": "8 O at 2.11 to 2.28 Å", "Bader_charge_in_r²SCAN_e": 2.72, "against": "the line of Hf in the perfect crystal", "shift_eV": {"r²SCAN": -0.55, "HSE06": -0.56, "PBEsol": -0.53}, "agreement_between_methods": "The three methods agree on the sign. They span 0.03 eV, or 5% of their mean size.", "parts_in_r²SCAN_eV": {"initial_state": -0.53, "screening": -0.02}, "alignment_and_images_included_in_r²SCAN_eV": -0.23, "reference_sites_in_r²SCAN": [{"neighbours": "8 O at 2.12 to 2.26 Å", "Bader_charge_e": 2.74}]}], "structure_in_r²SCAN": {"shape": "One H lies between the sites, with 2 Si at 1.60 to 1.61 Å.", "largest_force_eV_per_Å": 0.03, "triplet_above_the_closed_shell_at_this_structure_and_k_point_eV": 4.9, "nearest_and_most_shifted_atoms": {"columns": "atom, x, y and z (Å from the defect's middle), Bader charge (e), and initial-state shift (eV; Hf 4f, O 1s and Si 2p) from its own site in the perfect crystal, or for one of the defect's own atoms from its reference", "rows": ["H1 0.000 0.000 0.000 -0.72 –", "Si2 -0.003 -1.450 -0.687 +3.16 -0.39", "Si3 -0.004 1.452 0.687 +3.16 -0.38", "O4 -0.003 0.425 1.996 -1.44 -0.54", "O5 -0.001 -0.423 -1.996 -1.44 -0.54", "O6 1.237 -1.768 0.367 -1.46 -0.58", "O7 1.236 1.769 -0.367 -1.46 -0.58", "O8 -1.245 -1.764 0.368 -1.46 -0.58", "O9 -1.246 1.764 -0.366 -1.46 -0.58", "Hf10 -0.004 -1.669 2.270 +2.73 -0.31", "Hf11 -0.005 1.670 -2.270 +2.73 -0.31", "O12 -0.005 -2.770 -1.785 -1.45 -0.74", "O13 -0.006 2.772 1.786 -1.45 -0.73", "O14 3.250 -0.433 -1.163 -1.49 -0.22", "O15 3.252 0.434 1.160 -1.49 -0.22", "O16 -3.261 0.435 1.163 -1.49 -0.22", "Hf17 -0.005 1.639 3.726 +2.72 -0.53"]}, "primitive_cell_Å": ["3.2906 3.2906 2.9854", "-3.2906 -3.2906 2.9854", "3.2906 -3.2906 -2.9854"], "supercell_matrix": [[3, 1, 1], [-1, 0, 2], [-2, -3, -2]], "nearest_image_Å": 13.7}, "run_times": ["r²SCAN relaxation in VASP, with core levels and a triplet's single point (181 atoms): 1,384 s on 16 vCPUs (Intel Xeon).", "r²SCAN relaxation of the perfect cell in VASP, with core levels (180 atoms): 632 s on 16 vCPUs (AMD EPYC).", "r²SCAN single point in VASP, and its Bader charges in critic2, 2 runs (180 to 181 atoms): 389 to 433 s each on 16 vCPUs (AMD EPYC, Intel Xeon).", "r²SCAN single points without a core hole and with each, in VASP, from a semilocal warm-up, 4 runs (180 to 181 atoms): 908 to 1,949 s each on 16 vCPUs (AMD EPYC).", "HSE06 single point without a core hole, in VASP, from a semilocal warm-up, 2 runs (180 to 181 atoms): 2,562 to 2,858 s each on 16 vCPUs (AMD EPYC).", "HSE06 single point with a core hole, in VASP, from a semilocal warm-up, 6 runs (180 to 181 atoms): 1,570 to 2,778 s each on 16 vCPUs (AMD EPYC, Intel Xeon).", "PBEsol single points without a core hole and with each, in VASP, from a semilocal warm-up, 4 runs (180 to 181 atoms): 298 to 1,257 s each on 16 vCPUs (AMD EPYC, Intel Xeon).", "PBEsol single point without a core hole, in VASP, from a semilocal warm-up (180 atoms): 259 s on 16 vCPUs (AMD EPYC)."]}